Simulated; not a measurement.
{"formula": "SrTiSi2O7", "space_group": "Cmcm", "property": "phonon spectrum", "method": {"name": "harmonic phonons by finite displacements in r²SCAN", "program": "The DFT code for the forces and phonopy 4.13 for the interpolation, with our own scripts for the force constants and sums", "known_error": "In our tests of r²SCAN on insulators without moments, the highest optical frequency at Γ, without any longitudinal shift, was typically 1.3% from the measured one (91 crystals) and the entropy at 298 K 1.2% (62), with nine in ten within about 6 and 4%, but one soft polar mode was 30% too low."}, "notes": ["The force constants are from frozen waves at 6 distinct wavevectors, on a superlattice that is at least 10 Å across.", "The LO–TO splitting is from Born charges and ε∞ found by perturbation theory with r²SCAN.", "The optical frequencies at Γ are without the shift of the longitudinal modes.", "The sums over the modes are given whether or not the crystal survives to each temperature, and leave out anharmonicity and thermal expansion.", "An instability between the calculated wavevectors could be missed, as could a weak one to a uniform strain.", "The Debye temperature is that of a Debye spectrum with the same mean frequency, and can lie far from the usual one, which rests on the sound waves.", "The dispersion's lines are in the reciprocal axes of the conventional cell, and run from Γ up to the wave that doubles the primitive cell. A point with * is interpolated, which is least sure for the lowest branches, and can make a real mode imaginary. At ζ = 0 the longitudinal modes have their shift for that direction.", "Wavevectors q are in the reciprocal axes of the conventional cell. After ≡ comes the shortest equivalent one.", "The remaining notes are on the crystal's structure and ground state.", "In a wide-gap oxide of Ti, V, Nb, Ta, Mo or W, the gap in r²SCAN is typically 0 to 15% below the measured edge of absorption, by our tests."], "values": {"has_imaginary_modes": false, "highest_frequency_cm-1": 1305, "optical_frequencies_at_gamma_cm-1": [73, 95, 100, 100, 103, 110, 125, 128, 130, 134, 144, 145, 151, 157, 181, 204, 204, 211, 214, 243, 246, 254, 255, 343, 350, 352, 356, 358, 376, 385, 386, 392, 406, 409, 411, 423, 440, 448, 457, 475, 491, 492, 527, 549, 555, 608, 654, 705, 801, 901, 910, 922, 931, 935, 936, 951, 953, 1005, 1021, 1024, 1058, 1220, 1250], "highest_longitudinal_frequency_at_gamma_cm-1": 1305, "frequencies_at_zone_boundary_cm-1": {"q = (1, 0, 0) ≡ (0, 1, 0)": [35, 56, 63, 71, 93, 107, 110, 122, 126, 130, 130, 134, 137, 148, 168, 176, 178, 187, 203, 204, 215, 218, 239, 244, 249, 258, 320, 323, 343, 347, 356, 358, 373, 393, 394, 402, 415, 424, 425, 432, 438, 458, 475, 486, 537, 540, 562, 587, 611, 654, 701, 814, 900, 910, 927, 933, 938, 938, 950, 955, 1004, 1024, 1034, 1055, 1225, 1305], "q = (0, 0, 1/2)": [59, 59, 66, 66, 107, 107, 108, 108, 125, 125, 133, 133, 156, 156, 161, 161, 185, 185, 214, 214, 222, 222, 226, 226, 266, 266, 302, 302, 326, 326, 370, 370, 373, 373, 402, 402, 413, 413, 463, 463, 501, 501, 503, 503, 525, 525, 547, 547, 614, 614, 761, 761, 905, 905, 936, 936, 951, 951, 970, 970, 1000, 1000, 1077, 1077, 1235, 1235], "q = (1/2, 1/2, 0)": [65, 94, 94, 95, 110, 115, 122, 127, 131, 148, 161, 164, 168, 175, 178, 191, 198, 204, 207, 219, 227, 244, 249, 267, 272, 285, 319, 325, 331, 336, 340, 366, 369, 382, 383, 398, 402, 411, 415, 438, 440, 483, 491, 508, 525, 532, 556, 581, 626, 654, 692, 789, 877, 900, 911, 922, 931, 963, 964, 991, 1020, 1052, 1070, 1085, 1220, 1248], "q = (1, 0, 1/2) ≡ (0, 1, 1/2)": [67, 67, 99, 99, 112, 112, 114, 114, 126, 126, 144, 144, 155, 155, 171, 171, 180, 180, 217, 217, 217, 217, 235, 235, 273, 273, 303, 303, 309, 309, 351, 351, 366, 366, 404, 404, 418, 418, 425, 425, 498, 498, 509, 509, 528, 528, 573, 573, 615, 615, 761, 761, 905, 905, 936, 936, 951, 951, 957, 957, 1004, 1004, 1058, 1058, 1255, 1255], "q = (1/2, 1/2, 1/2)": [85, 85, 96, 96, 113, 113, 121, 121, 127, 127, 142, 142, 167, 167, 185, 185, 192, 192, 214, 214, 251, 251, 261, 261, 290, 290, 323, 323, 333, 333, 341, 341, 359, 359, 392, 392, 402, 402, 442, 442, 498, 498, 514, 514, 531, 531, 565, 565, 595, 595, 746, 746, 899, 899, 909, 909, 950, 950, 972, 972, 1052, 1052, 1065, 1065, 1234, 1234]}, "dispersion_cm-1": {"(ζ, 0, 0)": {"ζ = 0": [0, 0, 0, 73, 95, 100, 100, 103, 110, 125, 128, 134, 144, 145, 150, 151, 157, 181, 204, 204, 211, 214, 243, 246, 254, 255, 350, 352, 356, 358, 376, 385, 386, 392, 406, 409, 410, 423, 440, 448, 457, 463, 475, 491, 492, 527, 549, 555, 608, 654, 705, 801, 901, 910, 922, 931, 935, 936, 953, 1005, 1021, 1024, 1058, 1093, 1220, 1250], "ζ = 1/2*": [75, 89, 95, 96, 113, 114, 128, 129, 129, 135, 163, 168, 169, 175, 178, 192, 198, 201, 204, 220, 227, 245, 249, 267, 272, 285, 318, 333, 335, 339, 340, 360, 367, 369, 383, 402, 410, 411, 418, 431, 441, 484, 486, 515, 521, 540, 548, 581, 627, 654, 693, 789, 877, 900, 911, 922, 930, 962, 965, 992, 1020, 1052, 1068, 1088, 1219, 1248], "ζ = 1": [35, 56, 63, 71, 93, 107, 110, 122, 126, 130, 130, 134, 137, 148, 168, 176, 178, 187, 203, 204, 215, 218, 239, 244, 249, 258, 320, 323, 343, 347, 356, 358, 373, 393, 394, 402, 415, 424, 425, 432, 438, 458, 475, 486, 537, 540, 562, 587, 611, 654, 701, 814, 900, 910, 927, 933, 938, 938, 950, 955, 1004, 1024, 1034, 1055, 1225, 1305]}, "(0, ζ, 0)": {"ζ = 0": [0, 0, 0, 73, 95, 100, 103, 106, 110, 125, 128, 130, 144, 145, 151, 157, 178, 181, 204, 204, 211, 214, 243, 248, 254, 255, 343, 350, 352, 356, 358, 376, 385, 386, 392, 406, 409, 411, 423, 440, 448, 457, 476, 491, 492, 549, 555, 586, 608, 661, 705, 801, 901, 910, 931, 935, 936, 940, 951, 953, 1017, 1021, 1024, 1058, 1220, 1304], "ζ = 1/2*": [23, 32, 68, 68, 88, 96, 108, 113, 116, 126, 129, 131, 146, 154, 164, 167, 172, 179, 204, 204, 212, 216, 243, 243, 252, 257, 335, 336, 348, 355, 356, 362, 377, 393, 397, 403, 406, 423, 424, 429, 444, 458, 475, 489, 518, 543, 559, 586, 610, 657, 703, 807, 901, 910, 929, 934, 937, 939, 950, 954, 1009, 1022, 1031, 1056, 1222, 1304], "ζ = 1": [35, 56, 63, 71, 93, 107, 110, 122, 126, 130, 130, 134, 137, 148, 168, 176, 178, 187, 203, 204, 215, 218, 239, 244, 249, 258, 320, 323, 343, 347, 356, 358, 373, 393, 394, 402, 415, 424, 425, 432, 438, 458, 475, 486, 537, 540, 562, 587, 611, 654, 701, 814, 900, 910, 927, 933, 938, 938, 950, 955, 1004, 1024, 1034, 1055, 1225, 1305]}, "(0, 0, ζ)": {"ζ = 0": [0, 0, 0, 73, 95, 100, 100, 103, 110, 125, 128, 130, 134, 145, 151, 157, 166, 181, 204, 204, 211, 214, 246, 247, 254, 255, 343, 350, 352, 358, 376, 379, 385, 386, 392, 406, 409, 411, 440, 448, 457, 468, 475, 492, 527, 549, 555, 556, 608, 654, 705, 801, 910, 922, 931, 935, 936, 951, 953, 959, 1005, 1024, 1058, 1087, 1220, 1250], "ζ = 1/4*": [32, 53, 80, 82, 87, 94, 104, 108, 110, 111, 137, 139, 141, 149, 158, 170, 173, 184, 206, 214, 214, 229, 233, 237, 240, 243, 329, 338, 339, 363, 364, 366, 380, 380, 393, 402, 409, 416, 438, 472, 476, 478, 491, 498, 530, 540, 546, 555, 606, 638, 726, 790, 908, 910, 935, 936, 951, 952, 952, 964, 1000, 1016, 1065, 1085, 1224, 1245], "ζ = 1/2": [59, 59, 66, 66, 107, 107, 108, 108, 125, 125, 133, 133, 156, 156, 161, 161, 185, 185, 214, 214, 222, 222, 226, 226, 266, 266, 302, 302, 326, 326, 370, 370, 373, 373, 402, 402, 413, 413, 463, 463, 501, 501, 503, 503, 525, 525, 547, 547, 614, 614, 761, 761, 905, 905, 936, 936, 951, 951, 970, 970, 1000, 1000, 1077, 1077, 1235, 1235]}}, "density_of_states": {"bin_width_cm-1": 100, "percent_of_modes": [6, 21, 13, 15, 11, 8, 3, 3, 1, 11, 6, 0, 3, 0]}, "mean_frequency_cm-1": 463, "mean_frequency_by_element_cm-1": {"Sr": 119, "Ti": 354, "Si": 606, "O": 487}, "debye_temperature_of_the_mean_frequency_K": 889, "widest_gap_cm-1": 122, "branch_groups": [{"branches": 50, "range_cm-1": [0, 661], "kinetic_energy_percent": {"O": 63, "Si": 14, "Sr": 12, "Ti": 11}}, {"branches": 2, "range_cm-1": [692, 814], "kinetic_energy_percent": {"Si": 72, "O": 27}}, {"branches": 12, "range_cm-1": [877, 1097], "kinetic_energy_percent": {"O": 69, "Si": 26}}, {"branches": 2, "range_cm-1": [1219, 1305], "kinetic_energy_percent": {"O": 81, "Si": 19}}], "zero_point_energy_meV_per_atom": 86.1, "vibrational_free_energy_meV_per_atom": {"50 K": 86, "100 K": 85, "200 K": 76, "298 K": 62, "600 K": -16, "1000 K": -170}, "vibrational_entropy_J_per_K_mol_atoms": {"50 K": 1.1, "100 K": 4.4, "200 K": 11.4, "298 K": 17.4, "600 K": 31.1, "1000 K": 42.7}, "isochoric_heat_capacity_J_per_K_mol_atoms": {"50 K": 2.7, "100 K": 7.1, "200 K": 13.2, "298 K": 16.8, "600 K": 21.8, "1000 K": 23.7}, "isochoric_specific_heat_at_298_K_J_per_g_K": 0.61, "mean_on_site_force_constant_N_per_m": {"Sr": 88, "Ti": 509, "Si": 774, "O": 326}, "rms_displacement_along_one_axis_at_298_K_Å": {"Sr": 0.09, "Ti": 0.07, "Si": 0.068, "O": 0.097}, "rms_displacement_along_one_axis_at_0_K_Å": {"Sr": 0.042, "Ti": 0.039, "Si": 0.04, "O": 0.06}, "rms_displacement_by_axis_at_298_K_Å": {"Sr": {"a": 0.084, "b": 0.102, "c": 0.081}, "Ti": {"a": 0.063, "b": 0.08, "c": 0.066}, "Si": {"a": 0.066, "b": 0.074, "c": 0.062}, "O": {"a": 0.097, "b": 0.096, "c": 0.099}}}, "structure": {"cell": {"a": 5.352, "b": 14.462, "c": 7.083}, "sites": [["Sr", "4c", 0, 0.3011, 0.25], ["Ti", "4c", 0, 0.6085, 0.25], ["Si", "8f", 0, 0.1092, 0.5251], ["O", "4a", 0, 0, 0], ["O", "4c", 0, 0.4934, 0.25], ["O", "4c", 0, 0.8606, 0.25], ["O", "16h", 0.25, 0.154, 0.0622]], "relaxed_in": "r²SCAN", "starting_structure": "a calculated one from the Materials Project"}, "ground_state": {"method": "r²SCAN", "program": "dft", "energy_above_hull_meV_per_atom": 13, "magnetic_order": "none"}, "notes_on_the_results": {"notes": ["The zone's boundary is listed only where a wave doubles the cell. The softest mode there has 43% of its kinetic energy on O, 21% on Si, 20% on Sr and 16% on Ti, and moves the atoms mostly along a."]}, "run_times": {"this_property": ["r²SCAN single point, 23 runs (22 atoms, 48 k-points): 18 to 36 s each on 4 vCPUs (AMD EPYC), summing to 10 min.", "r²SCAN single point, 68 runs (44 atoms, 24 k-points): 15 to 40 s each on 16 vCPUs, summing to 25 min.", "r²SCAN DFPT permittivity and Born charges with their ground state (22 atoms, 48 k-points, further k-points of its own for the field's response): 3 s on one H100 GPU.", "phonopy, phonon spectrum and thermal properties from given force constants (22 atoms): 6 s on 4 vCPUs (AMD EPYC).", "phonopy, phonon density of states from given force constants (22 atoms): 4 s on 4 vCPUs (AMD EPYC).", "phonopy, phonon dispersion from given force constants (22 atoms): 2 s on 4 vCPUs (AMD EPYC).", "Together these used 7.3 vCPU-hours and 3 s of an H100."]}}